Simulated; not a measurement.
{"formula": "Sr4BiSe2", "space_group": "Cmcm", "property": "magnetic ground state among collinear orders", "method": {"name": "r²SCAN+rVV10", "program": "dft", "known_error": "On insulators without a U in our tests, it told rightly whether a magnet has a net moment or is an antiferromagnet in 124 of 135, missed measured ordered moments by 0.4 μB on average, and gave an order to 9 of 22 that really have none. Its competing phases and elements may have used any of our builds. Put on one zero, their energies agreed within 0.13 meV per atom in nine of ten, but about one magnetic run in fifty ended in another state."}, "notes": ["The moments are spins alone, and a site's is that within a sphere whose radius is about 0.4 of its atom's shortest bond.", "A label such as Sr2 counts that element's sites, in the structure's order.", "The values leave out spin–orbit coupling.", "Without spin–orbit coupling, the gap in r²SCAN+rVV10 of a compound of Pb, Bi or Po can be far wider than the real one, as it is in PbTe and Bi₂Te₃."], "caution": "Some of these results are doubtful; see the notes after them.", "values": {"magnetic_order": "antiferromagnetic", "kind_of_order_is_decided_in_this_method": true, "net_moment_μB_per_formula_unit": 0.0, "site_moments_μB": {"Sr2": [0.06, -0.06], "Sr3": [0.04, -0.04]}, "list_of_orders": [{"order": "the ground state's order", "energy_meV_per_magnetic_atom": -6.4}, {"order": "parallel spins", "energy_meV_per_magnetic_atom": 0}, {"order": "no moments", "energy_meV_per_magnetic_atom": 76}]}, "structure": {"cell": {"a": 4.563, "b": 14.483, "c": 14.934}, "sites": [["Sr", "4a", 0, 0, 0], ["Sr", "4c", 0, 0.4414, 0.25], ["Sr", "8f", 0, 0.2691, 0.6237], ["Bi", "4c", 0, 0.1114, 0.25], ["Se", "8f", 0, 0.3664, 0.0559]], "relaxed_in": "r²SCAN+rVV10", "starting_structure": "a calculated one from the Alexandria database"}, "ground_state": {"method": "r²SCAN+rVV10", "program": "dft", "energy_above_hull_meV_per_atom": 66}, "notes_on_the_results": {"notes": ["By their coarse meshes of k-points, the list's energies can be several meV off.", "Spins are parallel out to 4.56 Å, and opposed in all of the Sr2–Sr3 pairs at 4.60 Å and in none of the Sr3–Sr3 pairs at 5.92 Å. The spins form (010) layers 1.7 to 2.8 Å apart, three up and three down.", "This is the lowest state found from eight collinear starts. The list's distances and energies, per magnetic atom, are from rougher runs with fewer k-points, on the structure relaxed from parallel spins. With the two compared states relaxed and with the full k-points, this state lies 6.7 meV per magnetic atom below parallel spins. Most of the moment lies outside the spheres of the atoms that count as magnetic, so these energies aren't couplings between those atoms' spins. In the list, the states at 0 and +76 are metals. The atoms that count as magnetic here are 3/4 of the Sr.", "The ground state's band edges weren't searched for again with spin–orbit coupling, so its gap with that may be too wide."]}}